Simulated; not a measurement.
{"formula": "CsZrBS4", "space_group": "P2_1/m", "property": "electric field gradients and quadrupole couplings", "method": {"name": "r²SCAN", "program": "dft", "known_error": "In our tests on 74 crystals, 83 quadrupole couplings of various elements lay typically 10% from the measured ones, and within 25% four times in five, though small ones can be far off."}, "notes": ["The gradients are for atoms at rest. Vzz is the tensor's principal value of largest size. A coupling is the size of eQVzz/h, for the isotope's tabulated quadrupole moment Q (Stone, IAEA, INDC(NDS)-0833, 2021). A site's number counts its element's sites in the structure's order.", "The remaining notes are on the crystal's structure and ground state.", "The gap in r²SCAN is typically 20 to 30% too narrow, by our tests."], "values": {"sites": {"Cs": {"Vzz_1e21_V_per_m2": 7.83, "asymmetry": 0.36, "isotope": "133Cs", "quadrupole_coupling_size_MHz": 0.649, "highest_NQR_line_MHz": 0.137}, "Zr": {"Vzz_1e21_V_per_m2": -9.22, "asymmetry": 0.67, "isotope": "91Zr", "quadrupole_coupling_size_MHz": 39.2, "highest_NQR_line_MHz": 11.0}, "B": {"Vzz_1e21_V_per_m2": -0.38, "asymmetry": 0.18, "Vzz_axis": "at 35° to its shortest bond (to S)", "isotope": "11B", "quadrupole_coupling_size_MHz": 0.373, "highest_NQR_line_MHz": 0.188}, "S1": {"Vzz_1e21_V_per_m2": 7.41, "asymmetry": 0.32, "isotope": "33S", "quadrupole_coupling_size_MHz": 12.4, "highest_NQR_line_MHz": 6.32}, "S2": {"Vzz_1e21_V_per_m2": 9.34, "asymmetry": 0.74, "isotope": "33S", "quadrupole_coupling_size_MHz": 15.7, "highest_NQR_line_MHz": 8.51}, "S3": {"Vzz_1e21_V_per_m2": 6.9, "asymmetry": 0.37, "isotope": "33S", "quadrupole_coupling_size_MHz": 11.6, "highest_NQR_line_MHz": 5.91}}}, "structure": {"cell": {"a": 5.843, "b": 6.416, "c": 9.066, "beta": 106.05}, "sites": [["Cs", "2e", 0.2228, 0.25, 0.4405], ["Zr", "2e", 0.6799, 0.25, 0.955], ["B", "2e", 0.1377, 0.25, 0.8485], ["S", "2e", 0.1291, 0.25, 0.0579], ["S", "2e", 0.8215, 0.25, 0.7138], ["S", "4f", 0.3235, 0.0095, 0.8145]], "relaxed_in": "r²SCAN", "starting_structure": "a calculated one from the Alexandria database"}, "ground_state": {"method": "r²SCAN", "program": "dft", "energy_above_hull_meV_per_atom": 29, "magnetic_order": "none"}, "notes_on_the_results": {"notes": ["By Löwdin's projections, B's p orbital along the axis of Vzz holds 0.80 electrons, and the two across it 0.76 each on average. These counts move charge from anions to cations, so they compare only between sites with like neighbours, and to about 0.03 electron. In our tests an imbalance of under 0.2 electron followed the gradient poorly."]}, "run_times": {"this_property": ["r²SCAN single point with electric field gradients (14 atoms, 120 k-points): 24 s on 4 vCPUs (Intel Xeon).", "r²SCAN single point (14 atoms, 120 k-points): 31 s on 4 vCPUs (Intel Xeon).", "Together these used 3.7 vCPU-minutes."]}}